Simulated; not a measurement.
{"formula": "Rb2C2", "space_group": "Pnma", "property": "band gap", "method": {"name": "HSE06, without phonons or spin–orbit coupling, but for the values that name the coupling", "program": "dft", "known_error": "In our tests on crystals other than halides to which it gave 4 to 6 eV, HSE06 missed 14 measured band gaps by 0.4 eV on average, nearly always too narrow, and 28 edges of absorption by as much, either way."}, "notes": ["Coordinates of k are in the reciprocal axes of the conventional cell."], "values": {"band_gap_eV": 4.87, "gap_type": "indirect", "valence_top_at": "Γ", "conduction_bottom_at": "zone-boundary point k = (0, 0.5, 0.5)", "least_direct_gap_eV": 4.93, "least_direct_gap_at": "Γ", "band_gap_with_spin_orbit_eV": 4.87}, "structure": {"cell": {"a": 9.345, "b": 4.759, "c": 9.757}, "sites": [["Rb", "4c", 0.0116, 0.25, 0.1713], ["Rb", "4c", 0.1623, 0.25, 0.5731], ["C", "4c", 0.2091, 0.25, 0.9086], ["C", "4c", 0.3312, 0.25, 0.8539]], "relaxed_in": "r²SCAN", "starting_structure": "a calculated one from the Materials Project"}, "ground_state": {"method": "r²SCAN", "program": "dft", "energy_above_hull_meV_per_atom": 217, "band_gap_eV": 3.99, "magnetic_order": "none"}, "notes_on_the_results": {"notes": ["Spin–orbit coupling doesn't change the gap in r²SCAN on this structure, and so is taken not to change HSE06's."]}, "run_times": {"this_property": ["HSE06 single point with band energies (16 atoms, 12 k-points, bands at 6 k-points): 14 s on 16 vCPUs (AMD EPYC).", "r²SCAN+SOC single point with band energies (16 atoms, 24 k-points, with a search for the band edges over many further k-points): 11 s on 16 vCPUs (AMD EPYC).", "Together these used 6.7 vCPU-minutes.", "Of these, the runs added for a study of the band edges with spin–orbit coupling (methods run: r²SCAN+SOC) used 2.9 vCPU-minutes.", "A calculation may also rest on runs that weren't added for it."]}}